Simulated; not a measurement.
{"formula": "TbYNBr3", "space_group": "C2/m", "property": "relaxed structure and formation energy", "method": {"name": "r²SCAN+rVV10", "program": "our DFT code", "known_error": "On layered crystals in our tests, it missed measured formation enthalpies by 0.08 eV per atom and volumes by 1.9% on average. Its competing phases and elements may have used any of our builds. Put on one zero, their energies agreed within 0.13 meV per atom in nine of ten, but about one magnetic run in fifty ended in another state."}, "notes": ["A learned potential took the relaxation's first steps, and DFT finished it. No distortion of lower symmetry was looked for, except any that an order of spins or orbitals brings, so the crystal may be unstable against one.", "The hull is built from a list of measured and predicted phases of these elements, in the same method. Most of those were relaxed by a learned potential and then loosely by DFT, which in a few left the potential's cell as it was.", "A label such as Br1 counts that element's sites, in the structure's order.", "Our list of phases has no other structure of this formula, so none was compared.", "Tb is calculated as trivalent, with its 4f electrons held in the core, so their moment and levels are left out. Its PAW file is pslibrary's, regenerated with an added f projector that was set by agreement with VASP.", "Holding 4f in the core leaves false steps in formation energy from one lanthanide to the next. The energy above the hull mostly cancels these steps. A frozen 4f shell overstates the lanthanides' contraction. In our r²SCAN tests against measured cells, insulators' volumes were typically 2% too large with Pr or Nd and 1 to 2% too small with Dy to Tm, against 0.5% too large with Y, La or Lu.", "The gap in r²SCAN+rVV10 is usually too narrow, but the 4f levels that are left out, above all Pr's and Tb's, can really lie inside a wide gap, and make the real one narrower still."], "structure": {"cell": {"a": 16.84, "b": 3.859, "c": 11.004, "beta": 121.23}, "sites": [["Tb", "4i", 0.1346, 0, 0.2867], ["Y", "4i", 0.4194, 0, 0.0447], ["N", "4i", 0.4263, 0, 0.8466], ["Br", "4i", 0.0483, 0, 0.7394], ["Br", "4i", 0.2249, 0, 0.1169], ["Br", "4i", 0.3376, 0, 0.4849]], "relaxed_in": "r²SCAN+rVV10", "before_relaxation": {"source": "a calculated one from the Open Quantum Materials Database", "space_group": "C2/m", "cell": {"a": 18.341, "b": 3.885, "c": 11.626, "beta": 125}, "sites": [["Tb", "4i", 0.1361, 0, 0.285], ["Y", "4i", 0.426, 0, 0.0401], ["N", "4i", 0.4251, 0, 0.8459], ["Br", "4i", 0.0371, 0, 0.7482], ["Br", "4i", 0.2151, 0, 0.1184], ["Br", "4i", 0.3314, 0, 0.489]]}}, "values": {"formation_energy_eV_per_atom": -2.134, "energy_above_hull_meV_per_atom": 8, "band_gap_eV": 2.07, "gap_is_direct": false, "least_direct_gap_eV": 2.54, "density_g_per_cm3": 5.45, "volume_Å3_per_atom": 25.48, "magnetic_order_without_4f_moments": "none", "dimensions_of_bonding": 2, "is_polar": false, "nearest_neighbours_Å": {"Y–N": 2.23, "Tb–N": 2.32, "Y–Br": 2.88, "Tb–Br": 2.94}, "neighbours": {"Tb": "2 N at 2.32 Å (113° apart) and 5 Br at 2.94 to 3.01 Å", "Y": "2 N at 2.23 and 2.24 Å (84° apart), 5 Br (4 at 2.88 and 1 at 3.75 Å), 1 Y at 3.33 Å and 4 Tb (2 at 3.73 and 2 at 3.80 Å)", "N": "2 Y at 2.23 and 2.24 Å and 2 Tb at 2.32 Å", "Br1": "2 Y at 2.88 Å and 1 Tb at 2.94 Å", "Br2": "3 Y (2 at 2.88 and 1 at 3.75 Å) and 1 Tb at 2.96 Å", "Br3": "3 Tb (1 at 2.95 and 2 at 3.01 Å)"}, "shortest_distances_of_other_pairs_Å": {"Tb–Tb": 3.86}, "lowest_mixture_of_other_formulas": [{"formula": "Tb2NBr3", "space_group": "P-1", "share_of_atoms": 0.5, "formation_energy_eV_per_atom": -2.149, "structure_is_by_analogy": true}, {"formula": "Y2NBr3", "space_group": "P-1", "share_of_atoms": 0.5, "formation_energy_eV_per_atom": -2.134, "structure_is_by_analogy": true}], "energy_above_that_mixture_meV_per_atom": 8}, "notes_on_the_results": {"notes": ["Through its 2 N and 5 Br, Tb shares edges with 4 Tb and 4 Y, and a corner with 1 Y. Through its 2 N and 5 Br, Y shares edges with 4 Tb and 5 Y, and a corner with 1 Tb.", "The strongest bonds, judged by their lengths, form layers, and the shortest contact between those is Br–Br at 3.65 Å.", "The formation energy is relative to hcp Tb (taken without spin, though weak 5d moments would lower that metal by about 20 meV per atom in r²SCAN with 4f frozen), hcp Y (ferromagnetic in r²SCAN+rVV10, unlike the real metal; the moments lower that metal by about 40 meV per Y atom), N₂ molecules and solid Br₂.", "No moments survive from a start with parallel spins.", "The band gap is indirect, from the zone-boundary point k = (0.5, 0.5, 0) to the zone-boundary point k = (1, 0, 0). The least direct gap lies at a point near k = (0.54, 0, −0.06). Here k is in the reciprocal axes of the conventional cell."]}, "run_times": {"relaxation_and_ground_state": ["The learned potential PET-OMat, first guess at the structure, which DFT may not use (12 atoms): 15 s on 4 vCPUs (AMD EPYC).", "Our DFT code, r²SCAN+rVV10 single point (12 atoms, 24 k-points, spin-polarised): 32 s on 4 vCPUs (Intel Xeon).", "Our DFT code, r²SCAN+rVV10 relaxation, 3 runs (12 atoms): from 7 s (36 k-points, 2 steps) to 40 s (24 k-points, 9 steps) on 16 vCPUs, summing to 62 s.", "Our DFT code, r²SCAN+rVV10 single point with band energies (12 atoms, 36 k-points, bands at 60 k-points): 16 s on 16 vCPUs (Intel Xeon).", "Our DFT code, r²SCAN+rVV10 single point with band energies (12 atoms, 36 k-points, bands at 19 k-points): 32 s on 4 vCPUs (Intel Xeon).", "Together these used 26 vCPU-minutes."]}}